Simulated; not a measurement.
{"material": "amorphous La₂Si₂O₇ on InP", "family": "amorphous insulators on silicon, germanium and other cubic channels", "design": {"channel": "InP", "host": "La", "guest": "Si", "share": 0.5, "nitrogen": 0}, "what": "one cell of amorphous La₂Si₂O₇", "formula": "La18O63Si18", "method": "Quenched from the melt with the learned potential PET-MAD, which also gave the vibrations, and relaxed with its cell in r²SCAN (our DFT code). The gap with vibrations is from one snapshot, so its difference from the gap at rest is noisy. A gap is at Γ. It passes over one filled level for every 20 anions, and up to as many empty ones that are spread over fewer than ten atoms. The optical permittivity is from r²SCAN in VASP.", "check_against_measurements": {"summary": "This method failed its check, against internal photoemission from one group on 12 channels and photoemission from seven groups on silicon. Between channels, a change in the insulator's conduction edge over the channel's valence edge was 0.68 eV off (root mean square), where 0.5 was allowed and predicting no change gives 0.70. A change of insulator was 0.69 eV off for electrons, against 0.64, and 0.87 for holes, against 0.92. Without silica, both were about twice as far off as predicting no change. Against internal photoemission, the conduction edges of insulators other than silica lay 0.5 eV too low on silicon, on average, and 0.5 eV too high on germanium. Barriers for holes were 0.7 eV too high on average, and Al₂O₃'s and HfO₂'s on silicon 0.9 to 2.3 eV too high. Nine of the alloy channels weren't compared, SiGe among them. The channel's gap, which the barrier for electrons subtracts, is unchecked, as are the density, the permittivity and the bonds.", "properties": {}}, "caveats": ["By our own rule, a cell is partly crystallised if its cations' strongest Bragg peak is over half a perfect crystal's. Glassy ones have 0.15 to 0.4 of it, and some lie between.", "The hybrid's gaps of these glasses can miss those of real films by about 2 eV either way. Silica's is 9.9 eV against a measured 8.9 (Afanas'ev and Stesmans, 2000)."], "quench_ps": 13.8, "partly_crystallised": false, "density_g_cm3": 4.462, "optical_permittivity_zz": 3.217, "gap_ev": {"r2scan": 4.658, "hse06": 5.795, "dielectric_dependent_pbe0": 7.106, "dielectric_dependent_pbe0_with_vibrations": 6.799}, "cations": {"La": {"anions_around": 6.889, "median_bond_angstrom": 2.502}, "Si": {"anions_around": 4.0, "median_bond_angstrom": 1.63}}, "largest_force_left_ev_angstrom": 0.048, "structure_from_learned_potential": {"lattice_angstrom": [[11.426, 0.0, 0.0], [0.0, 11.426, 0.0], [0.0, 0.0, 11.426]], "sites_fractional": [["O", 0.1723, 0.0401, 0.7011], ["La", 0.0315, 0.7813, 0.1596], ["La", 0.1152, 0.0578, 0.3591], ["La", 0.2355, 0.6507, 0.8811], ["O", 0.104, 0.5044, 0.87], ["O", 0.2057, 0.4284, 0.6009], ["O", 0.9279, 0.7367, 0.8555], ["La", 0.06, 0.4595, 0.065], ["La", 0.6566, 0.6852, 0.1646], ["Si", 0.6493, 0.1007, 0.0007], ["O", 0.614, 0.9623, 0.987], ["O", 0.7158, 0.5388, 0.294], ["La", 0.4982, 0.0663, 0.2847], ["Si", 0.2888, 0.8558, 0.4501], ["O", 0.7557, 0.3192, 0.8042], ["O", 0.5952, 0.1698, 0.8833], ["O", 0.9939, 0.0792, 0.5677], ["O", 0.4086, 0.0005, 0.0874], ["Si", 0.1369, 0.9006, 0.6743], ["O", 0.8009, 0.348, 0.3696], ["Si", 0.509, 0.903, 0.0661], ["La", 0.0192, 0.4531, 0.6933], ["O", 0.7911, 0.1117, 0.9936], ["O", 0.4059, 0.6382, 0.7814], ["O", 0.9698, 0.6587, 0.6344], ["Si", 0.2736, 0.3134, 0.5516], ["O", 0.0966, 0.045, 0.9501], ["Si", 0.8385, 0.4677, 0.2963], ["O", 0.2028, 0.7934, 0.0354], ["La", 0.1455, 0.4863, 0.3757], ["O", 0.1592, 0.3399, 0.2235], ["O", 0.2826, 0.5336, 0.0541], ["Si", 0.8894, 0.2704, 0.4519], ["O", 0.5802, 0.7341, 0.5829], ["O", 0.5509, 0.8681, 0.1973], ["O", 0.0549, 0.237, 0.7336], ["O", 0.3599, 0.7447, 0.4998], ["La", 0.2836, 0.9526, 0.929], ["O", 0.8461, 0.5186, 0.8628], ["O", 0.3642, 0.2637, 0.6483], ["O", 0.4347, 0.4116, 0.932], ["O", 0.4947, 0.5386, 0.134], ["Si", 0.0962, 0.1483, 0.6333], ["O", 0.6094, 0.0542, 0.5269], ["O", 0.8853, 0.4082, 0.1764], ["O", 0.7821, 0.826, 0.4201], ["La", 0.4454, 0.4475, 0.7328], ["O", 0.9939, 0.8865, 0.6933], ["O", 0.7174, 0.6912, 0.9563], ["La", 0.9332, 0.1183, 0.8507], ["O", 0.9847, 0.3438, 0.5192], ["O", 0.0474, 0.0833, 0.1692], ["Si", 0.6398, 0.1938, 0.5203], ["O", 0.999, 0.2423, 0.0129], ["O", 0.1859, 0.1957, 0.5331], ["O", 0.7895, 0.7952, 0.6761], ["O", 0.9701, 0.9136, 0.3281], ["O", 0.4773, 0.5359, 0.5347], ["O", 0.5986, 0.2394, 0.6555], ["La", 0.4859, 0.4463, 0.3438], ["O", 0.7626, 0.024, 0.3029], ["O", 0.6272, 0.5258, 0.7782], ["O", 0.925, 0.6286, 0.0523], ["O", 0.3837, 0.3436, 0.1547], ["O", 0.8054, 0.4753, 0.6415], ["Si", 0.8288, 0.8985, 0.3042], ["Si", 0.4863, 0.6738, 0.4948], ["Si", 0.2701, 0.2599, 0.1843], ["Si", 0.9215, 0.7615, 0.7159], ["O", 0.3186, 0.5565, 0.3249], ["La", 0.8407, 0.1915, 0.1859], ["Si", 0.4034, 0.4559, 0.0596], ["O", 0.304, 0.1519, 0.2689], ["La", 0.5636, 0.754, 0.7978], ["O", 0.5685, 0.2467, 0.4136], ["La", 0.8072, 0.9772, 0.5599], ["O", 0.6169, 0.1525, 0.1282], ["La", 0.4237, 0.0608, 0.6371], ["O", 0.1153, 0.6147, 0.2104], ["O", 0.4337, 0.939, 0.7797], ["La", 0.328, 0.6954, 0.194], ["O", 0.3194, 0.3443, 0.4241], ["O", 0.4615, 0.7887, 0.9972], ["O", 0.2267, 0.2001, 0.0581], ["O", 0.7591, 0.0932, 0.7401], ["O", 0.7835, 0.2008, 0.525], ["O", 0.1986, 0.8256, 0.7722], ["Si", 0.6774, 0.2038, 0.7719], ["O", 0.1752, 0.8789, 0.5394], ["O", 0.3662, 0.9758, 0.4553], ["O", 0.9508, 0.1831, 0.3594], ["Si", 0.0956, 0.1445, 0.0523], ["Si", 0.7502, 0.4623, 0.7701], ["La", 0.7711, 0.6404, 0.5091], ["O", 0.8193, 0.8169, 0.1889], ["O", 0.2318, 0.846, 0.3211], ["O", 0.5331, 0.6701, 0.36], ["O", 0.9257, 0.5471, 0.3743], ["Si", 0.8486, 0.6454, 0.9356]]}, "structure_after_r2scan": {"lattice_angstrom": [[11.584, 0.043, 0.113], [0.043, 11.198, -0.074], [0.113, -0.074, 11.516]], "sites_fractional": [["O", 0.181, 0.0447, 0.6931], ["La", 0.0259, 0.7876, 0.1568], ["La", 0.1144, 0.0512, 0.3597], ["La", 0.2036, 0.6437, 0.8643], ["O", 0.1029, 0.4688, 0.8727], ["O", 0.2016, 0.4295, 0.6104], ["O", 0.8699, 0.7649, 0.8403], ["La", 0.064, 0.4511, 0.0659], ["La", 0.6431, 0.6915, 0.1707], ["Si", 0.6487, 0.1064, 0.995], ["O", 0.6087, 0.9661, 0.9877], ["O", 0.7139, 0.5429, 0.286], ["La", 0.4944, 0.0798, 0.2885], ["Si", 0.2905, 0.8547, 0.4547], ["O", 0.7621, 0.3269, 0.7901], ["O", 0.606, 0.1723, 0.8738], ["O", 0.0041, 0.0685, 0.5529], ["O", 0.4072, 0.0093, 0.0952], ["Si", 0.1476, 0.9022, 0.6775], ["O", 0.8053, 0.3536, 0.3582], ["Si", 0.5098, 0.9131, 0.0767], ["La", 0.0117, 0.4398, 0.6995], ["O", 0.7893, 0.1079, 0.988], ["O", 0.3932, 0.6265, 0.806], ["O", 0.0349, 0.6582, 0.7058], ["Si", 0.2712, 0.3153, 0.5545], ["O", 0.1087, 0.042, 0.9417], ["Si", 0.8385, 0.4761, 0.2858], ["O", 0.1982, 0.7878, 0.0254], ["La", 0.1424, 0.4947, 0.3807], ["O", 0.1568, 0.3438, 0.2328], ["O", 0.2799, 0.5208, 0.0454], ["Si", 0.8921, 0.2753, 0.4394], ["O", 0.5743, 0.7358, 0.6082], ["O", 0.5545, 0.8858, 0.2065], ["O", 0.0359, 0.2231, 0.7291], ["O", 0.3622, 0.7476, 0.5129], ["La", 0.2924, 0.9488, 0.934], ["O", 0.843, 0.5275, 0.8567], ["O", 0.3632, 0.2593, 0.644], ["O", 0.4498, 0.3941, 0.943], ["O", 0.4832, 0.5407, 0.1393], ["Si", 0.0948, 0.1435, 0.6274], ["O", 0.616, 0.0547, 0.5189], ["O", 0.8815, 0.42, 0.1628], ["O", 0.7505, 0.8299, 0.398], ["La", 0.4447, 0.4348, 0.7478], ["O", 0.0086, 0.8947, 0.7153], ["O", 0.7124, 0.6798, 0.9785], ["La", 0.9362, 0.0905, 0.8534], ["O", 0.9819, 0.3522, 0.5092], ["O", 0.0675, 0.041, 0.1635], ["Si", 0.6451, 0.1966, 0.5154], ["O", 0.9942, 0.2217, 0.0328], ["O", 0.1793, 0.2032, 0.531], ["O", 0.8483, 0.7782, 0.6144], ["O", 0.9506, 0.9114, 0.3371], ["O", 0.4676, 0.5331, 0.5541], ["O", 0.6058, 0.2403, 0.6523], ["La", 0.4753, 0.4531, 0.351], ["O", 0.7596, 0.034, 0.2883], ["O", 0.6228, 0.5276, 0.7815], ["O", 0.9484, 0.6468, 0.0198], ["O", 0.3798, 0.3395, 0.1624], ["O", 0.8047, 0.4992, 0.6378], ["Si", 0.8156, 0.9013, 0.2923], ["Si", 0.4841, 0.673, 0.5194], ["Si", 0.2648, 0.259, 0.1918], ["Si", 0.9405, 0.7624, 0.7161], ["O", 0.3136, 0.5691, 0.3314], ["La", 0.8304, 0.198, 0.1784], ["Si", 0.4023, 0.4483, 0.0624], ["O", 0.2967, 0.1508, 0.2765], ["La", 0.5503, 0.7419, 0.8199], ["O", 0.5729, 0.2551, 0.4141], ["La", 0.8197, 0.9758, 0.538], ["O", 0.6154, 0.1645, 0.1204], ["La", 0.4357, 0.0536, 0.6404], ["O", 0.1135, 0.6162, 0.2065], ["O", 0.4428, 0.9376, 0.7894], ["La", 0.3126, 0.6907, 0.1785], ["O", 0.3165, 0.35, 0.428], ["O", 0.465, 0.7896, 0.0189], ["O", 0.2205, 0.1992, 0.0672], ["O", 0.772, 0.0929, 0.7291], ["O", 0.7873, 0.2055, 0.514], ["O", 0.22, 0.8317, 0.7691], ["Si", 0.6896, 0.2054, 0.763], ["O", 0.1726, 0.871, 0.5407], ["O", 0.364, 0.9785, 0.4616], ["O", 0.9527, 0.184, 0.3466], ["Si", 0.0983, 0.1277, 0.0571], ["Si", 0.749, 0.4734, 0.764], ["La", 0.7482, 0.6422, 0.4887], ["O", 0.8176, 0.8194, 0.1754], ["O", 0.2375, 0.8428, 0.3265], ["O", 0.5471, 0.6627, 0.391], ["O", 0.9212, 0.5588, 0.3631], ["Si", 0.8423, 0.6549, 0.9319]]}, "run_times": ["r²SCAN and HSE06 on the channel's crystal in our DFT code (8 atoms): 28 s on 16 vCPUs (AMD EPYC).", "melt, quench and vibrations of the glass with PET-MAD, 6 runs (99 atoms): 2,179 to 2,580 s each on 4 vCPUs (AMD EPYC).", "r²SCAN relaxation of the glass in our DFT code, 6 runs (99 atoms): 121 to 336 s each on 16 vCPUs (AMD EPYC, Intel Xeon).", "levels of the glass in our DFT code, once with HSE06 and twice with dielectric-dependent PBE0, 6 runs (99 atoms): 197 to 767 s each on 16 vCPUs (AMD EPYC, Intel Xeon).", "melt and quench of the insulator on the channel with PET-MAD, 10 runs (243 atoms): 645 to 1,238 s each on 16 vCPUs (AMD EPYC, Intel Xeon).", "r²SCAN relaxation of the stack in our DFT code, 10 runs (243 atoms): 267 to 390 s each on 16 vCPUs (AMD EPYC, Intel Xeon)."]}